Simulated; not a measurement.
{"formula": "K5AgI4", "space_group": "I4/mmm", "property": "spin–orbit splittings at the band edges", "method": {"name": "r²SCAN with spin–orbit coupling", "program": "dft", "known_error": "In our tests on 11 semiconductors with no atom heavier than tellurium, r²SCAN's split-off energies were typically 5% under the measured ones (in Carrier and Wei, arXiv:cond-mat/0403409), while its gaps are usually too narrow, and its spin splittings have had only one test against measurement (Sakano et al., arXiv:1205.3005)."}, "notes": ["The bands, and so the gap, were made self-consistent with spin–orbit coupling, with no atom moved.", "The crystal has an inversion, which with time reversal keeps every level twofold, so no band's spins are split.", "Coordinates of k are in the reciprocal axes of the conventional cell.", "The remaining notes are on the crystal's structure and ground state.", "r²SCAN+rVV10 puts Cu's and Ag's filled d levels too high, so such a compound's gap is typically 1 to 2 eV too narrow, and can close."], "structure": {"cell": {"a": 4.937, "c": 34.913}, "sites": [["K", "2a", 0, 0, 0], ["K", "4e", 0, 0, 0.2], ["K", "4e", 0, 0, 0.401], ["Ag", "2b", 0, 0, 0.5], ["I", "4e", 0, 0, 0.0998], ["I", "4e", 0, 0, 0.3004]], "relaxed_in": "r²SCAN+rVV10", "starting_structure": "a calculated one from the Alexandria database"}, "values": {"r²SCAN_gap_without_the_coupling_eV": 1.99, "r²SCAN_gap_with_the_coupling_eV": 1.98, "valence_top_at": "zone-boundary point k = (0.5, 0.5, 0)", "conduction_bottom_at": "zone-boundary point k = (0.5, 0, 0.5)", "valence_spin_splitting_meV": 0, "valence_spin_splitting_coefficient_α_eV_Å": 0, "conduction_spin_splitting_meV": 0, "conduction_spin_splitting_coefficient_α_eV_Å": 0}, "ground_state": {"method": "r²SCAN+rVV10", "program": "dft", "energy_above_hull_meV_per_atom": 65, "magnetic_order": "none"}, "notes_on_the_results": {"notes": ["Without the coupling, neither edge is a threefold level that lies clear of the other bands, so no split-off energy is given."]}, "run_times": {"this_property": ["r²SCAN single point, 2 runs (10 atoms): 5 s (25 k-points) and 23 s (128 k-points) on 4 vCPUs (Intel Xeon).", "r²SCAN single point with band energies, 2 runs (10 atoms, 25 k-points): 8 s (bands at 21 k-points) and 11 s (bands at 31 k-points) on 4 vCPUs (Intel Xeon).", "r²SCAN+SOC single point with band energies (10 atoms, 25 k-points, with a search for the band edges over many further k-points): 14 s on 16 vCPUs (Intel Xeon).", "Together these used 6.9 vCPU-minutes."]}}